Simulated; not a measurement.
{"formula": "ScNi2", "space_group": "Fd-3m", "property": "surface energy and work function", "of": {"face": "(1 1 1)", "termination": "half a plane of Ni, with Sc at 0.49 Å beneath it as cut"}, "method": {"name": "r²SCAN on a slab", "program": "dft", "known_error": "In our r²SCAN tests, work functions were 0.2 eV too low on average and up to 0.7 (37 faces of 16 crystals), and five elements' mean surface energies within 21% of measurement; compounds' are untested."}, "notes": ["The slab has no spin, so any moment that Ni would take up at the face is left out.", "The surface stress is rough: in our test on one face of a metal, it went from 0.8 to 1.9 N/m with the mesh and the thickness.", "The cut leaves half of one plane on each side, and a face that ends in a whole plane can have very different values.", "The cut breaks 44.3 Sc–Ni (2.84 Å), 14.8 Ni–Ni (2.42 Å) and 14.8 Sc–Sc (2.97 Å) bonds per nm², for the two new faces together.", "The slab is bare and stoichiometric. A learned potential (PET-OMat) chose its cut and starting positions, from which r²SCAN relaxed it. A reconstruction may have been missed, and no other thickness was tried."], "values": {"surface_energy_J_per_m2": 2.16, "work_function_eV": 3.4, "tensile_surface_stress_averaged_over_directions_N_per_m": 2.6, "outer_atoms_move_out_from_slab_middle_A": {"Ni": -0.12}}, "structure": {"origin_choice": 2, "cell": {"a": 6.848}, "sites": [["Sc", "8a", 0.125, 0.125, 0.125], ["Ni", "16d", 0.5, 0.5, 0.5]], "relaxed_in": "r²SCAN", "starting_structure": "a measured one from the Crystallography Open Database", "slab": {"atoms": 48, "thickness_A": 15.8, "surface_cell": {"a": 4.84, "b": 8.39, "gamma": 90.0}}}, "ground_state": {"method": "r²SCAN", "program": "dft", "energy_above_hull_meV_per_atom": 0, "magnetic_order": "none"}, "notes_on_the_results": {"notes": ["Another cut of this face gives 2.13 J/m², as the mean of its two sides.", "Another cut of this face gives 2.1 J/m², as the mean of its two sides."]}, "run_times": {"this_property": ["The learned potential PET-OMat, first guess at the structure, which DFT may not use (6 atoms): 8 s on 4 vCPUs (Intel Xeon).", "The learned potential PET-OMat, screening and relaxations of candidate slabs, 3 runs (at most 112 atoms): from 33 s (1 face) to 2.0 min (7 faces) on 16 vCPUs (AMD EPYC), summing to 3.6 min.", "r²SCAN relaxation in a fixed cell, 8 runs (cell with vacuum): from 26 s (24 atoms, 64 k-points, 4 steps) to 2.5 min (48 atoms, 40 k-points, 4 steps) on 16 vCPUs (AMD EPYC), summing to 9.8 min.", "r²SCAN single point, 11 runs: from 23 s (12 atoms, 1,216 k-points) to 2.5 min (60 atoms, 72 k-points, cell with vacuum) on 16 vCPUs (AMD EPYC), summing to 14 min.", "r²SCAN single point, 3 runs (6 atoms): from 45 s (2,448 k-points) to 92 s (2,592 k-points) on 4 vCPUs (AMD EPYC), summing to 3.0 min.", "Together these used 7.6 vCPU-hours.", "These runs were for 8 cuts of its faces together."]}}